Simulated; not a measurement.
{"formula": "RbPO2F2", "space_group": "Pnma", "property": "orbital make-up of the electronic states", "method": {"name": "r²SCAN, with Löwdin's projections of the states", "program": "our DFT code", "known_error": "In our tests on 61 crystals, our DFT code and VASP agreed within 0.05 eV on a centre and 1 point on a share nine times in ten, but another choice of orbitals often changes a share by 10 to 60% of itself, and typically moves a centre by 0.1 eV, or by 0.3 for an early metal's d and 0.7 for a metal's p."}, "notes": ["Our DFT code projects the states on free atoms' orbitals, made orthogonal by Löwdin's method, and our own script averages over energy, so counts and shares are approximate.", "A shell's centre is the mean energy of the middle 80% of its filled states, over all its element's atoms, and its marks are the means around their 10% and 90% points. Its count includes its share of the bonds, so a formally empty shell has one too.", "What a shell has below the lowest energy that is counted, as in the 2s bands of N, O and F, is left out, so its count can be short.", "Energies are from the valence-band top, and states are counted down to −12 eV, or −17 for Rb 4p. A shell may have gaps between its marks, so its centre is a mean and needn't be a level. Weight in a distant band can pull a mark far out, and the centre too.", "The shares of the highest filled and the lowest empty state are means over any states that are degenerate with them. Those within 0.3 eV can differ, since a flatter band nearby can outweigh that state.", "These states are calculated without spin–orbit coupling, which would split Rb 4p.", "The remaining notes are on the crystal's structure and ground state.", "The gap in r²SCAN is typically 20 to 30% too narrow, by our tests."], "caution": "Some of these results are doubtful; see the notes after them.", "structure": {"cell": {"a": 7.932, "b": 6.562, "c": 7.727}, "sites": [["Rb", "4c", 0.1347, 0.25, 0.1415], ["P", "4c", 0.117, 0.25, 0.6836], ["O", "8d", 0.1165, 0.0529, 0.7757], ["F", "4c", 0.2677, 0.25, 0.5506], ["F", "4c", 0.4712, 0.25, 0.955]], "relaxed_in": "r²SCAN", "starting_structure": "a measured one from the Crystallography Open Database"}, "values": {"filled_shells": {"Rb 4p": {"electrons_per_atom": 6.0, "centre_eV": -7.61, "lower_mark_eV": -7.8, "upper_mark_eV": -7.2}, "P 3p": {"electrons_per_atom": 1.1, "centre_eV": -4.46, "lower_mark_eV": -7.6, "upper_mark_eV": -1.3}, "O 2p": {"electrons_per_atom": 5.0, "centre_eV": -1.52, "lower_mark_eV": -4.4, "upper_mark_eV": -0.1}, "F 2p": {"electrons_per_atom": 5.5, "centre_eV": -4.94, "lower_mark_eV": -7.8, "upper_mark_eV": -2.9}}, "shares_within_0.3_eV_of_the_valence_band_top_percent": {"O 2p": 92, "F 2p": 5, "P 3p": 1, "the rest": 2}, "shares_within_0.3_eV_of_the_conduction_band_bottom_percent": {"O 2p": 3, "F 2p": 2, "the rest": 95}, "shares_of_the_highest_filled_state_percent": {"O 2p": 92, "F 2p": 5, "P 3p": 1, "the rest": 2}, "shares_of_the_lowest_empty_state_percent": {"O 2p": 2, "F 2p": 2, "the rest": 96}}, "ground_state": {"method": "r²SCAN", "program": "our DFT code", "energy_above_hull_meV_per_atom": 0, "magnetic_order": "none"}, "notes_on_the_results": {"notes": ["The highest energy at which Rb 4p holds most of the states is −7.39 eV, and the next band begins 0.65 eV above that.", "The rest of the states lies in shells that aren't named, such as most elements' outer s, or in no orbital, as between the atoms. At the conduction-band bottom it is so large that the named shells are a poor description. Most metals' empty p shells aren't projected on, so their neighbours' counts and shares take in part of that weight."]}, "run_times": {"this_property": ["Our DFT code, r²SCAN single point with density of states (24 atoms, 4×4×4 k-mesh, 441-point k-mesh for the density of states): 25 s on 16 vCPUs (AMD EPYC)."]}}